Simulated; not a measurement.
{"subject": "A step of wet etching: the Si–Ge bond of SiH₂–Ge on an edge of a ten-atom cage cut from silicon and capped with H, as on a (100) face, with Si elsewhere, attacked in water by OH⁻, with 3 further water molecules", "context": "The cluster is a free molecule that stands for one site of SiGe, with no lattice to hold it. The etchant is met in TMAH, KOH and ammonia baths. Clusters and etchants are crossed systematically, so this needn't be a workable etch, and one step's rate isn't a film's etch rate.", "cluster_smiles": "[SiH2]1[SiH]2[SiH2][SiH]3[SiH2][SiH]1[SiH2][GeH:2]([SiH2]2)[SiH2:1]3", "etchant_smiles": "[OH-:3]", "numbered_atoms": "1 is the centre, 2 leaves it, and 3 or an atom like it attacks. Protons on N, O, S and halogens are free to move, so the names are of the starting forms.", "total_charge": -1, "method": {"search": "A learned potential (OrbMol-v2), with a correction for the solvent that we fitted to DFT, searched at random for the complexes, intermediates and saddles, with protons passing directly or by way of the other molecules. It kept only paths on which the named etchant breaks the named bond, though a water may bind the centre too, and which leave the cluster's other bonds whole. So an attack by another of the molecules, on another bond or on a capping group may be faster. Most of that search ran on a quicker network that we taught to copy the potential, which then refined the lowest. All structures are closed shells, so no path by way of radicals, or of the solid's own electrons and holes, was searched.", "structures_and_vibrations": "B3LYP-D4 in PySCF, in a C-PCM continuum of water with SMD's radii (but at least 2 Å for metals), then converged the lowest candidates, followed each saddle downhill to both its ends by relaxations in short steps, and gave the vibrations, by differences of its forces. Its basis is def2-SVP on H to F, and def2-TZVP on heavier atoms without the main groups' f functions, with diffuse functions on N, chalcogens and halogens. Every structure, vibration and energy here is from DFT or beyond. ", "energies": "Final energies are single points by PySCF, in the def2-TZVPD basis with density fitting, in SMD's continuum of water at 25 °C, with SMD18's radii for Br and I and at least 2 Å for each metal. Elements past Kr have def2's scalar-relativistic core potentials, and there is no other relativity, no spin–orbit coupling and no counterpoise correction. The second continuum is C-PCM, with 1.2 times the van der Waals radii (1.32 Å for H, and at least 2.4 Å for metals) and no surface tensions. The values in a vacuum are on the same structures. There most ions with two or more negative charges don't bind their last electrons, which only the basis holds in.", "charges_and_bond_orders": "Charges, Wiberg's bond orders (both in intrinsic atomic orbitals) and frontier levels are ωB97M-V's in SMD. Atoms are numbered by their lines in that point's own structure, and angles are in degrees.", "free_energies": "A free energy adds to each method's energy the zero-point and thermal terms of a rigid rotor and harmonic oscillator, with Grimme's free-rotor entropy for soft modes, at 1 mol/L. Each state is the lowest arrangement that was found for it, with no symmetry number or entropy of conformers, so values are for one bond. Changes of conformer and of hydrogen bonds, the moves of protons away from an intermediate's centre or within the reactants' and products' complexes, and a metal's uptake of water are all taken to be fast.", "barriers_and_rates": "The barrier is the largest rise in free energy along the path, from the separate reactants, their complex, or any intermediate that is reached before that rise's top. B3LYP-D4, with estimated thermal terms, judges which minima off the path are so reached. But where such a minimum seemed deep enough to raise the barrier, and its way in lay within about 30 kJ/mol of that top, ωB97M-V at 25 °C settles it for all methods. Every method's barrier is along the path that is lowest by ωB97M-V, which needn't be its own lowest. Rates are Eyring's, with no tunnelling or recrossing. The continuum is that of pure water at 25 °C at every temperature, which is a rough stand-in for a hot or concentrated bath, and its own entropy is counted in the energy. Bringing molecules together costs a gas's entropy here, so a barrier from the separate reactants probably grows too fast with temperature, by roughly 15 kJ/mol in 100 K, and these rates give no reliable activation energy."}, "known_errors": "These calculations missed their check against measurements, in every method. On 31 measured rates of molecules in water, ωB97M-V's barriers are 13 kJ/mol (17%) off on average, which is over a hundredfold in rate. It orders 49 of 53 clearly different pairs of molecules' rates rightly, but its differences are about as far off as the measured ones are large. Against 19 etch rates of Si, Ge and their compounds, each taken as one site's barrier, it's 27 kJ/mol (30%) off, and orders only 16 of 21 clear pairs rightly, so it doesn't predict selectivities. Its 22 activation energies are 30 kJ/mol (51%) too low on average. No molecule tested an oxidation, fluoride's attack on Si, or any bond of Si or Ge but Si–O, and nothing tested HfO₂, ZrO₂, a low-k film or any III–V compound but AlN. For bonds of Ge, ωB97M-V rightly makes SiGe slower than Si in TMAH, but with a barrier 40 kJ/mol (46%) too high. That of Ge in H₂O₂ is 57 (83%) too high, which wrongly makes it slower than Si there, though it really etches far faster. Water's own path also runs in such a bath, so a barrier above water's doesn't mean that this etchant slows the step. In our own tests, three new searches in place of the one, with an earlier and less thorough way of following them up, moved 102 barriers by 4 kJ/mol (6%) on average, 13 of them by over 10, and by at most 26. Converging and vibrating the structures again in a triple-zeta basis on every atom moved 21 smaller cases' barriers by 1.2 kJ/mol (1.4%) on average, and by at most 4. The forces leave out the grid's response. Adding it, on a finer grid, moved 34 structures' free energies by 0.3 kJ/mol on average (0.4% of a typical barrier), and by at most 3.", "separate_reactants": {"about": "The zero of every level is the cluster alone at 1 mol/L, and the etchant together with its waters at 1 mol/L, each in the continuum.", "cluster": {"centre": "Si10", "centre's_charge": 0.28, "centre's_neighbours": [{"atoms": "Si10–Ge8", "group": "GeH(Si)(Si), which leaves", "length_ang": 2.395, "bond_order": 0.99, "charge": -0.1}, {"atoms": "Si10–Si4", "group": "SiH(Si)(Si)", "length_ang": 2.346, "bond_order": 0.99, "charge": 0.03, "angle_from_the_leaving_atom": 109}, {"atoms": "Si10–H25", "group": "H", "length_ang": 1.489, "bond_order": 0.96, "charge": -0.11, "angle_from_the_leaving_atom": 110}, {"atoms": "Si10–H26", "group": "H", "length_ang": 1.489, "bond_order": 0.96, "charge": -0.11, "angle_from_the_leaving_atom": 110}], "highest_filled_eV": -9.39, "lowest_empty_eV": 0.417}, "etchant_with_its_waters": {"molecules": "OH⁻ + 3 H₂O", "highest_filled_eV": -9.85}}, "mechanism": "direct: no adduct of the new group was found to lie on the path", "lowest_path_found": [{"point": "the reactants' complex", "molecules": "GeSi₉H₁₆ + OH⁻ + 3 H₂O", "free_energy_at_25_C_kJ_per_mol": {"ωB97M-V": 31.1, "PBE0-D3(BJ)": 32.0, "r²SCAN-D4": 31.1, "LC-ωPBE-D3(BJ)": 32.3, "ωB97M-V in C-PCM": 43.3}, "energy_without_thermal_terms_by_ωB97M-V_kJ_per_mol": -27.2, "centre": "Si10", "centre's_charge": 0.27, "centre's_neighbours": [{"atoms": "Si10–Ge8", "group": "GeH(Si)(Si), which leaves", "length_ang": 2.394, "bond_order": 0.99, "charge": -0.1}, {"atoms": "Si10–Si4", "group": "SiH(Si)(Si)", "length_ang": 2.345, "bond_order": 0.99, "charge": 0.03, "angle_from_the_leaving_atom": 109}, {"atoms": "Si10–H29", "group": "H", "length_ang": 1.487, "bond_order": 0.96, "charge": -0.11, "angle_from_the_leaving_atom": 111}, {"atoms": "Si10–H30", "group": "H", "length_ang": 1.489, "bond_order": 0.96, "charge": -0.1, "angle_from_the_leaving_atom": 109}]}, {"point": "saddle 1", "what": "Between the two ends of its descents, Si10–O13 forms, Si10–Ge8 breaks and H36 moves from O13 to O11.", "unstable_mode_per_cm": "366i", "that_mode_mostly_changes": ["O11–H36", "O13–H36"], "free_energy_at_25_C_kJ_per_mol": {"ωB97M-V": 52.2, "PBE0-D3(BJ)": 52.0, "r²SCAN-D4": 47.9, "LC-ωPBE-D3(BJ)": 59.3, "ωB97M-V in C-PCM": 49.2}, "energy_without_thermal_terms_by_ωB97M-V_kJ_per_mol": -5.5, "centre": "Si10", "centre's_charge": 0.47, "centre's_neighbours": [{"atoms": "Si10–Ge8", "group": "GeH(Si)(Si), which leaves", "length_ang": 2.497, "bond_order": 0.8, "charge": -0.2}, {"atoms": "Si10–Si4", "group": "SiH(Si)(Si)", "length_ang": 2.348, "bond_order": 0.97, "charge": 0.02, "angle_from_the_leaving_atom": 99}, {"atoms": "Si10–O13", "group": "OH₂", "length_ang": 2.177, "bond_order": 0.23, "charge": -0.82, "hydrogen_bonds_accepted": 0, "angle_from_the_leaving_atom": 172}, {"atoms": "Si10–H29", "group": "H", "length_ang": 1.484, "bond_order": 0.93, "charge": -0.14, "angle_from_the_leaving_atom": 95}, {"atoms": "Si10–H30", "group": "H", "length_ang": 1.482, "bond_order": 0.92, "charge": -0.14, "angle_from_the_leaving_atom": 94}], "other_changing_bonds": [{"atoms": "O11–H36", "length_ang": 1.315, "bond_order": 0.35}, {"atoms": "O13–H36", "length_ang": 1.128, "bond_order": 0.52}]}, {"point": "intermediate 1", "what": "an intermediate with the bond broken and a new group on the centre", "molecules": "GeSi₉H₁₇O⁻ + 3 H₂O", "free_energy_at_25_C_kJ_per_mol": {"ωB97M-V": -4.1, "PBE0-D3(BJ)": 8.4, "r²SCAN-D4": 0.1, "LC-ωPBE-D3(BJ)": 26.0, "ωB97M-V in C-PCM": -7.6}, "energy_without_thermal_terms_by_ωB97M-V_kJ_per_mol": -71.9, "centre": "Si10", "centre's_charge": 0.87, "centre's_neighbours": [{"atoms": "Si10–Ge8", "group": "GeH(Si)(Si), which leaves", "length_ang": 4.27, "bond_order": 0, "charge": -0.48}, {"atoms": "Si10–Si4", "group": "SiH(Si)(Si)", "length_ang": 2.348, "bond_order": 0.96, "charge": -0.03, "angle_from_the_leaving_atom": 76}, {"atoms": "Si10–O12", "group": "OH", "length_ang": 1.67, "bond_order": 0.73, "charge": -0.86, "hydrogen_bonds_accepted": 2, "angle_from_the_leaving_atom": 43}, {"atoms": "Si10–H29", "group": "H", "length_ang": 1.486, "bond_order": 0.93, "charge": -0.15, "angle_from_the_leaving_atom": 141}, {"atoms": "Si10–H30", "group": "H", "length_ang": 1.49, "bond_order": 0.91, "charge": -0.17, "angle_from_the_leaving_atom": 106}]}, {"point": "saddle 2", "what": "Between the two ends of its descents, H31 moves from O12 to Ge8.", "unstable_mode_per_cm": "1371i", "that_mode_mostly_changes": ["O12–H31", "Ge8–H31"], "free_energy_at_25_C_kJ_per_mol": {"ωB97M-V": 21.8, "PBE0-D3(BJ)": 26.9, "r²SCAN-D4": 9.8, "LC-ωPBE-D3(BJ)": 41.6, "ωB97M-V in C-PCM": 18.2}, "energy_without_thermal_terms_by_ωB97M-V_kJ_per_mol": -34.6, "centre": "Si10", "centre's_charge": 0.88, "centre's_neighbours": [{"atoms": "Si10–Ge8", "group": "GeH₂(Si)(Si), which leaves", "length_ang": 4.17, "bond_order": 0, "charge": -0.26}, {"atoms": "Si10–Si4", "group": "SiH(Si)(Si)", "length_ang": 2.36, "bond_order": 0.93, "charge": -0.04, "angle_from_the_leaving_atom": 80}, {"atoms": "Si10–O12", "group": "O", "length_ang": 1.632, "bond_order": 0.84, "charge": -0.96, "hydrogen_bonds_accepted": 3, "angle_from_the_leaving_atom": 39}, {"atoms": "Si10–H29", "group": "H", "length_ang": 1.495, "bond_order": 0.91, "charge": -0.18, "angle_from_the_leaving_atom": 142}, {"atoms": "Si10–H30", "group": "H", "length_ang": 1.495, "bond_order": 0.89, "charge": -0.19, "angle_from_the_leaving_atom": 108}], "other_changing_bonds": [{"atoms": "Ge8–H31", "length_ang": 1.772, "bond_order": 0.6}, {"atoms": "O12–H31", "length_ang": 1.315, "bond_order": 0.32}]}, {"point": "the products' complex", "molecules": "GeSi₉H₁₇O⁻ + 3 H₂O", "free_energy_at_25_C_kJ_per_mol": {"ωB97M-V": -34.6, "PBE0-D3(BJ)": -17.1, "r²SCAN-D4": -32.8, "LC-ωPBE-D3(BJ)": -17.9, "ωB97M-V in C-PCM": -29.1}, "energy_without_thermal_terms_by_ωB97M-V_kJ_per_mol": -98.6, "centre": "Si10", "centre's_charge": 0.92, "centre's_neighbours": [{"atoms": "Si10–Ge8", "group": "GeH₂(Si)(Si), which leaves", "length_ang": 6.469, "bond_order": 0, "charge": 0.07}, {"atoms": "Si10–Si4", "group": "SiH(Si)(Si)", "length_ang": 2.367, "bond_order": 0.89, "charge": -0.07}, {"atoms": "Si10–O13", "group": "O", "length_ang": 1.608, "bond_order": 0.95, "charge": -1.09, "hydrogen_bonds_accepted": 2}, {"atoms": "Si10–H29", "group": "H", "length_ang": 1.502, "bond_order": 0.87, "charge": -0.2}, {"atoms": "Si10–H30", "group": "H", "length_ang": 1.501, "bond_order": 0.87, "charge": -0.2}]}], "barrier": {"at_25_C_kJ_per_mol": {"ωB97M-V": 52.2, "PBE0-D3(BJ)": 52.0, "r²SCAN-D4": 47.9, "LC-ωPBE-D3(BJ)": 59.3, "ωB97M-V in C-PCM": 49.2}, "range_over_the_methods_kJ_per_mol": 11.4, "that_range_as_percent_of_ωB97M-V's_barrier": 22, "by_ωB97M-V_it_runs": "from the separate reactants to saddle 1", "its_parts_by_ωB97M-V_kJ_per_mol": {"energy_in_a_vacuum": -82.4, "the_continuum": 76.9, "zero_point_energy": 1.9, "thermal_enthalpy": -0.3, "minus_T_times_entropy": 56.2}}, "rates": [{"celsius": 25, "barrier_by_ωB97M-V_kJ_per_mol": 52.2, "log10_of_the_rate_per_second_with_1_mol_per_L_of_etchant": {"ωB97M-V": 3.6, "PBE0-D3(BJ)": 3.7, "r²SCAN-D4": 4.4, "LC-ωPBE-D3(BJ)": 2.4, "ωB97M-V in C-PCM": 4.2}, "log10_of_the_dilute_rate_constant_from_the_separate_reactants_by_ωB97M-V_L_per_mol_s": 3.6}, {"celsius": 80, "barrier_by_ωB97M-V_kJ_per_mol": 62.8, "log10_of_the_rate_per_second_with_1_mol_per_L_of_etchant": {"ωB97M-V": 3.6, "PBE0-D3(BJ)": 3.6, "r²SCAN-D4": 4.2, "LC-ωPBE-D3(BJ)": 2.5, "ωB97M-V in C-PCM": 4.0}}], "net_reaction": {"about": "That bond's reaction with the neutral reagent, between separate molecules in the continuum with no explicit water, each at 1 mol/L but for water, which is pure. Against eight measured equilibria, ωB97M-V's net reactions are 28 kJ/mol (109%) too favourable for the four in which HF replaces a borate's OH, and 6 (47%) off on average for the rest.", "smiles": "O + [SiH2]1[SiH]2[SiH2][SiH]3[SiH2][SiH]1[SiH2][GeH]([SiH2]2)[SiH2]3 >> O[SiH2][SiH]1[SiH2][SiH]2[SiH2][GeH2][SiH2][SiH]([SiH2]1)[SiH2]2", "free_energy_at_25_C_kJ_per_mol": {"ωB97M-V": -14.4, "PBE0-D3(BJ)": 1.1, "r²SCAN-D4": -9.9, "LC-ωPBE-D3(BJ)": -4.4, "ωB97M-V in C-PCM": -13.9}, "energy_without_thermal_terms_by_ωB97M-V_kJ_per_mol": -37.8}, "other_saddles_or_held_points": {"about": "These are the structures' own B3LYP-D4 energies, with no thermal terms, above the reactants' complex. None is on the paths above.", "list": [{"between": ["the reactants' complex", "an adduct"], "is_a_saddle": true, "energy_kJ_per_mol": 18.3, "changing_bonds_ang": ["Si–O 2.35"]}]}, "starts_in_the_search": 9552, "series": ["MH₂–M′ in a ten-atom cage, as on a (100) face, in which what changes is the elements", "SiH₂–Ge on an edge of a ten-atom cage cut from silicon and capped with H, as on a (100) face, with Si elsewhere with each etchant"], "run_times": ["search by a learned potential (OrbMol-v2) plus a model of solvation (37 atoms): 743 s on 32 vCPUs (Intel Xeon).", "convergence of saddles, with the descents to their ends, by B3LYP-D4 in C-PCM water, in PySCF, 4 runs (37 atoms): 1,626 to 2,471 s each on 16 vCPUs (AMD EPYC, Intel Xeon).", "relaxation of the lowest candidates by B3LYP-D4 in C-PCM water, in PySCF, 6 runs (26 to 37 atoms): 82 to 3,701 s each on 16 vCPUs (AMD EPYC, Intel Xeon).", "vibrations by B3LYP-D4 in C-PCM water, in PySCF, 12 runs (26 to 37 atoms): 1,066 to 4,236 s each on 32 vCPUs (AMD EPYC, Intel Xeon).", "search by a learned potential (OrbMol-v2) plus a model of solvation, 3 runs (11 to 29 atoms): 35 to 661 s each on 16 vCPUs (AMD EPYC).", "relaxation of the lowest candidates by B3LYP-D4 in C-PCM water, in PySCF, 2 runs (3 to 11 atoms): 17 to 108 s each on 4 vCPUs (AMD EPYC).", "vibrations by B3LYP-D4 in C-PCM water, in PySCF, 2 runs (3 to 11 atoms): 7 to 101 s each on 4 vCPUs (AMD EPYC).", "search by a learned potential (OrbMol-v2) plus a model of solvation (3 atoms): 10 s on 4 vCPUs (AMD EPYC).", "def2-TZVPD single points in PySCF, in four functionals in SMD water, and in ωB97M-V also in C-PCM and a vacuum, 5 runs (37 atoms): 714 to 958 s each on 16 vCPUs (AMD EPYC, Intel Xeon).", "def2-TZVPD single points in PySCF, in four functionals in SMD water, and in ωB97M-V also in C-PCM and a vacuum, 2 runs (26 to 29 atoms): 538 to 746 s each on 8 vCPUs (AMD EPYC, Intel Xeon).", "def2-TZVPD single points in PySCF, in four functionals in SMD water, and in ωB97M-V also in C-PCM and a vacuum, 2 runs (3 to 11 atoms): 18 to 74 s each on 4 vCPUs (AMD EPYC)."]}